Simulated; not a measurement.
{"formula": "Yb(SeO3)F", "space_group": "P2_1/c", "property": "Bader charges", "method": {"name": "r²SCAN, with Bader's analysis of the density", "program": "our DFT code", "known_error": "In our tests on over 100 crystals, our DFT code's and VASP's mean charges of an element differed by 0.01 e in the median, and by about 0.3 e at most, in perchlorates, where our DFT code's match a calculation with all the electrons."}, "notes": ["Sites are numbered by element in the order of the structure's list, and are given only where an element's atoms differ by 0.05 e or more.", "A Bader charge is not an oxidation state: in a salt it's usually smaller, and in an alloy it also counts how the atoms share the space.", "Our own script averages the atoms' charges, and gives any maximum of the density on a bond between two like atoms of a non-metal or metalloid to those atoms.", "The values leave out spin–orbit coupling.", "The remaining notes are on the crystal's structure and ground state.", "r²SCAN binds trivalent Yb too weakly, by about 0.6 eV for each Yb atom beyond its usual error, and divalent YbCl₂ by 0.4, in our tests against measurement. It also puts Yb's filled 4f levels too high, which narrows the gap of a compound of divalent Yb or closes it.", "Beside the open 4f shell of trivalent Ce, Eu or Yb, the gap in r²SCAN usually opens at the 4f levels, and was 4 to 8 times too narrow in our tests on five oxides.", "r²SCAN can choose the wrong magnetic order, or give one to a crystal that really has none."], "caution": "The crystal's structure or ground state is in some doubt; see the notes after the results.", "structure": {"cell": {"a": 6.512, "b": 6.893, "c": 7.083, "beta": 98.63}, "sites": [["Yb", "4e", 0.1378, 0.1364, 0.3256], ["Se", "4e", 0.353, 0.6188, 0.2896], ["O", "4e", 0.1776, 0.6941, 0.7792], ["O", "4e", 0.1745, 0.0295, 0.6469], ["O", "4e", 0.4828, 0.1845, 0.3615], ["F", "4e", 0.1632, 0.1205, 0.0243]], "relaxed_in": "r²SCAN", "starting_structure": "a calculated one from the Materials Project"}, "values": {"mean_charges_e": {"Yb": 2.28, "Se": 2.12, "O": -1.2, "F": -0.79}, "charges_of_unlike_sites_e": {"O1": -1.21, "O2": -1.23, "O3": -1.17}, "mean_basin_volumes_Å3": {"Yb": 11.9, "Se": 13.4, "O": 13.6, "F": 12.5}}, "ground_state": {"method": "r²SCAN", "program": "our DFT code", "energy_above_hull_meV_per_atom": 0, "magnetic_order": "ferromagnetic", "kind_of_order_is_decided_in_this_method": false}, "notes_on_the_results": {"notes": ["The remaining notes are on the crystal's structure and ground state.", "The magnetic order is undecided, since the lowest states are too close to rank with confidence.", "The gap depends on the order: in r²SCAN and on the same k-points, another state, with opposed spins and no net moment, has a gap that is 0.09 eV wider."]}, "run_times": {"this_property": ["Our DFT code, r²SCAN single point with Bader charges (24 atoms, 126 k-points, spin-polarised): 2.7 min on 16 vCPUs (AMD EPYC)."]}}